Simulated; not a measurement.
{"formula": "Li4HfIrO6", "space_group": "C2", "property": "effective masses", "method": {"name": "r²SCAN without spin–orbit coupling or phonons, as the bare bands' conductivity masses, averaged over each edge's carriers at 300 K", "program": "The DFT code and BoltzTraP2 26.3.1"}, "notes": ["A carrier's mass is the harmonic mean over directions.", "The distance to the next band is the least at one k-point, among the states within 0.1 eV of the edge.", "The masses are averaged over magnetic domains.", "Spin–orbit coupling on its heavy atoms can change the masses markedly.", "The moments are held in their order, which a real crystal may have lost at 300 K. Another order, even of nearly the same energy, can halve or double a heavy mass.", "The remaining notes are on the crystal's structure and ground state.", "The magnetic orders were compared without spin–orbit coupling, which is strong on Ir, and can change which is lowest.", "r²SCAN can choose the wrong magnetic order, or give one to a crystal that really has none."], "caution": "Some of these results are doubtful; see the notes after them.", "structure": {"cell": {"a": 5.183, "b": 8.919, "c": 5.192, "beta": 108.77}, "sites": [["Li", "2a", 0, 0, 0], ["Li", "2a", 0, 0.3107, 0], ["Li", "2a", 0, 0.6343, 0], ["Li", "2b", 0, 0.153, 0.5], ["Hf", "2b", 0, 0.8125, 0.5], ["Ir", "2b", 0, 0.4881, 0.5], ["O", "4c", 0.2407, 0.6496, 0.749], ["O", "4c", 0.2455, 0.4837, 0.2696], ["O", "4c", 0.2453, 0.3283, 0.7364]], "relaxed_in": "r²SCAN", "starting_structure": "a calculated one from the Open Quantum Materials Database"}, "values": {"electron_mass_mₑ": 8.6, "electron_masses_by_direction_mₑ": {"at 2° from [101]": 5.9, "along b": 7.7, "at 2° from [10−1]": 20}, "electron_density_of_states_mass_mₑ": 6.7, "effective_density_of_conduction_states_at_300_K_per_cm3": 4.4e+20, "distance_to_the_next_conduction_band_of_its_spin_eV": 2.62, "hole_mass_mₑ": 4.4, "hole_masses_by_direction_mₑ": {"at 4° from [10−1]": 2.9, "at 4° from [101]": 4.5, "along b": 9.4}, "hole_density_of_states_mass_mₑ": 4.1, "effective_density_of_valence_states_at_300_K_per_cm3": 2.1e+20, "distance_to_the_next_valence_band_of_its_spin_eV": 0.22}, "ground_state": {"method": "r²SCAN", "program": "dft", "energy_above_hull_meV_per_atom": 42, "magnetic_order": "antiferromagnetic"}, "notes_on_the_results": {"notes": ["The gap of these bands, 0.18 eV, is well under HSE06's, 1.49, but HSE06 can overstate the gaps of such compounds, so either may be the nearer.", "The real crystal may be a metal, without these band edges.", "The magnetic cell is twice as large as the crystal's primitive cell. That folds the bands, so the next band can be the same one, brought from another wavevector.", "The remaining notes are on the crystal's structure and ground state.", "Without a U, the gap in r²SCAN of a compound with moments on an open d shell can be several times too narrow."], "on_the_method": {"known_error": "We have no test on magnets or on bands as narrow as its electrons' and holes', whose masses depend strongly on the functional, and whose real carriers often hop as small polarons."}}, "run_times": {"this_property": ["r²SCAN single point with band energies, 4 runs (24 atoms, 450 k-points, spin-polarised): from 3.0 min (bands at 122 k-points) to 6.9 min (bands at 320 k-points) on 16 vCPUs (Intel Xeon), summing to 20 min.", "BoltzTraP2, band interpolation and Boltzmann transport (24 atoms, 8 bands, 385 irreducible k-points): 10 s on 4 vCPUs (Intel Xeon).", "Together these used 5.5 vCPU-hours."]}}